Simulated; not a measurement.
{"formula": "ZnTa2O6", "space_group": "Imm2", "property": "Seebeck coefficient against doping and temperature", "of": {"carriers": "holes"}, "method": {"name": "Boltzmann equation at a constant relaxation time, on HSE06's bands with spin–orbit coupling, as our own script fitted them to its levels and r²SCAN's", "program": "The DFT code and BoltzTraP2 26.3.1", "known_error": "In our only tests with gaps over 1 eV in r²SCAN, on three oxides and TiCoSb, whose gaps reach 2.2 eV, it fell short of all 14 measured coefficients, typically by a third."}, "notes": ["BoltzTraP2 interpolated the bands from 282 k-points that symmetry leaves distinct, and misses further points near the edges by about 1 meV.", "Each mass is that of one parabolic band with as many holes and the same conductivity or Seebeck coefficient.", "The values without an axis are for grains of all orientations side by side.", "While one sign of carrier conducts, the coefficient depends on how the relaxation time changes with energy, and not on its length. The second set of values has scattering in proportion to the density of states, which in doped crystals missed measurements by more, nearly always falling short, and sometimes had the wrong sign.", "Doping only moves the Fermi level in the static crystal's bands, which is crude at 10²¹ per cm³. Phonon drag and polarons are left out, and whether the crystal can be so doped or so heated isn't calculated.", "The remaining notes are on the crystal's structure and ground state.", "In a wide-gap oxide of Ti, V, Nb, Ta, Mo or W, the gap in r²SCAN is typically 0 to 15% below the measured edge of absorption, by our tests."], "caution": "Some of these results are doubtful; see the notes after them.", "structure": {"cell": {"a": 5.625, "b": 7.483, "c": 5.152}, "sites": [["Zn", "2a", 0, 0, 0], ["Ta", "4d", 0, 0.2562, 0.468], ["O", "2a", 0, 0, 0.6196], ["O", "2b", 0, 0.5, 0.352], ["O", "8e", 0.2277, 0.1842, 0.1815]], "relaxed_in": "r²SCAN", "starting_structure": "a calculated one from the Alexandria database"}, "values": {"net_doping_per_cm3": [1e+18, 1e+19, 1e+20, 1e+21], "seebeck_coefficient_microvolt_per_K": {"300 K": [643, 445, 253, 87], "600 K": [727, 529, 332, 145], "900 K": [776, 578, 381, 190]}, "seebeck_coefficient_with_scattering_by_density_of_states_microvolt_per_K": {"300 K": [583, 387, 207, 79], "600 K": [692, 494, 300, 119], "900 K": [734, 536, 338, 144]}, "seebeck_coefficient_by_axis_microvolt_per_K": {"a": {"300 K": [647, 449, 256, 84], "600 K": [725, 527, 329, 140], "900 K": [768, 570, 372, 180]}, "b": {"300 K": [618, 420, 230, 88], "600 K": [722, 524, 329, 156], "900 K": [801, 604, 407, 230]}, "c": {"300 K": [651, 454, 262, 95], "600 K": [736, 538, 340, 150], "900 K": [778, 580, 382, 187]}}, "conductivity_over_relaxation_time_1e18_per_ohm_m_s": {"300 K": [0.014, 0.14, 1.4, 13], "600 K": [0.013, 0.13, 1.3, 13], "900 K": [0.013, 0.13, 1.3, 12]}, "conductivity_over_relaxation_time_by_axis_1e18_per_ohm_m_s": {"a": {"300 K": [0.024, 0.24, 2.4, 23], "600 K": [0.023, 0.23, 2.3, 22], "900 K": [0.022, 0.22, 2.2, 21]}, "b": {"300 K": [0.0077, 0.076, 0.71, 5.6], "600 K": [0.0063, 0.063, 0.62, 5.9], "900 K": [0.0063, 0.063, 0.63, 6.3]}, "c": {"300 K": [0.01, 0.1, 1.0, 11], "600 K": [0.01, 0.1, 1.1, 11], "900 K": [0.01, 0.1, 1.0, 10]}}, "fermi_level_below_the_valence_band_top_eV": {"300 K": [-0.13, -0.07, 0.0, 0.11], "600 K": [-0.31, -0.19, -0.07, 0.09], "900 K": [-0.51, -0.33, -0.15, 0.06]}, "conductivity_mass_in_electron_masses": {"300 K": [2.0, 2.0, 2.0, 2.2], "600 K": [2.1, 2.1, 2.1, 2.2], "900 K": [2.2, 2.2, 2.2, 2.3]}, "seebeck_mass_in_electron_masses": {"300 K": [3.2, 3.2, 3.2, 3.1], "600 K": [3.1, 3.1, 3.1, 2.9], "900 K": [3.0, 3.0, 3.0, 2.9]}, "highest_power_factor_over_relaxation_time_1e10_W_per_m_K2_s": {"300 K": 11, "600 K": 28, "900 K": 45}, "doping_at_that_power_factor_per_cm3": {"300 K": 4e+20, "600 K": 9e+20, "900 K": 1e+21}, "seebeck_coefficient_at_that_power_factor_microvolt_per_K": {"300 K": 146, "600 K": 151, "900 K": 190}, "gap_of_these_bands_eV": 4.41}, "ground_state": {"method": "r²SCAN", "program": "dft", "energy_above_hull_meV_per_atom": 47, "magnetic_order": "none"}, "notes_on_the_results": {"notes": ["The bands are r²SCAN's, corrected by a fit to HSE06's own levels at 58 k-points. Near the edges the fit misses a point that is left out of it by about 3 meV, on average.", "The bands have a gap of 4.41 eV, against a gap of 3.34 eV in r²SCAN with spin–orbit coupling.", "Within 0.3 eV of their top, the valence bands have maxima at a point near k = (0, 0.29, 0) (2 valleys). Here k is in the reciprocal axes of the conventional cell. Valleys with a barrier of under 15 meV between them count as one.", "The highest power factor is sought among the dopings of 10¹⁷ to 10²¹ per cm³ that give the coefficient the carriers' own sign, and leave the Fermi level within 0.5 eV of the gap. At 900 K it is still rising at one of those limits.", "The remaining notes are on the crystal's structure and ground state.", "The crystal lies 47 meV per atom above another structure of this formula, a measured one (COD 2002311) in space group Pbcn."]}, "run_times": {"this_property": ["r²SCAN+SOC single point with band energies, 4 runs (9 atoms, 75 k-points): from 5 s (bands at 24 k-points) to 15 s (bands at 167 k-points) on 16 vCPUs (AMD EPYC), summing to 34 s.", "r²SCAN+SOC single point with band energies, 2 runs (9 atoms, 75 k-points): 18 s (bands at 13 k-points) and 18 s (bands at 4 k-points) on 4 vCPUs (Intel Xeon).", "Gaussian-process model of a hybrid's correction to the bands, 3 runs: 3 s each on 4 vCPUs (AMD EPYC), summing to 9 s.", "HSE06+SOC single point with band energies, 2 runs (9 atoms, 48 k-points, light settings): 45 s (bands at 20 k-points) and 76 s (bands at 25 k-points) on 16 vCPUs.", "BoltzTraP2, band interpolation and Boltzmann transport (9 atoms, 20 bands, 282 irreducible k-points): 16 s on 4 vCPUs (AMD EPYC).", "BoltzTraP2, band interpolation and search for valleys (9 atoms, 20 bands, 282 irreducible k-points): 5 s on 4 vCPUs (AMD EPYC).", "Together these used 46 vCPU-minutes."]}}